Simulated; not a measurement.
{"formula": "Ca2La2Y", "space_group": "P-3m1", "property": "magnetic ground state among collinear orders", "method": {"name": "r²SCAN", "program": "dft", "known_error": "On metals with no moment on V to Ni or in an f shell in our tests, it told rightly whether a magnet has a net moment or is an antiferromagnet in 4 of 7, gave moments to 7 of 18 that have no magnetic order, and made weak magnets' moments several times too large. Its competing phases and elements may have used any of our builds. Put on one zero, their energies agreed within 0.13 meV per atom in nine of ten, but about one magnetic run in fifty ended in another state."}, "notes": ["The moments are spins alone, and a site's is that within a sphere whose radius is about 0.4 of its atom's shortest bond.", "r²SCAN can give a metal moments that are too large, or that the real one lacks, and can choose the wrong order."], "caution": "Some of these results are doubtful; see the notes after them.", "structure": {"cell": {"a": 3.798, "c": 15.76}, "sites": [["Ca", "2d", "1/3", "2/3", 0.3948], ["La", "2d", "1/3", "2/3", 0.8121], ["Y", "1a", 0, 0, 0]], "relaxed_in": "r²SCAN", "starting_structure": "a calculated one from the Alexandria database"}, "values": {"magnetic_order": "antiferromagnetic", "kind_of_order_is_decided_in_this_method": true, "net_moment_μB_per_formula_unit": 0.0, "site_moments_μB": {"Ca": [0.1, -0.1, 0.02, -0.02], "La": [0.06, -0.06, 0.02, -0.02]}, "list_of_orders": [{"order": "the ground state's order (spins opposed in none of the Y–Y pairs at 3.80 Å and half at 15.72 Å)", "energy_meV_per_magnetic_atom": -34}, {"order": "parallel spins (0.4 μB on Y)", "energy_meV_per_magnetic_atom": 0}, {"order": "spins opposed in none of the Y–Y pairs at 3.80 Å and all at 15.72 Å (0.4 μB on Y)", "energy_meV_per_magnetic_atom": 25}, {"order": "spins opposed in 2/3 of the Y–Y pairs at 3.80 Å and none at 15.72 Å (0.2 μB on Y)", "energy_meV_per_magnetic_atom": 51}]}, "ground_state": {"method": "r²SCAN", "program": "dft", "energy_above_hull_meV_per_atom": 17}, "notes_on_the_results": {"notes": ["By their coarse meshes of k-points, the list's energies can be several meV off.", "Spins are parallel out to 10.05 Å, and opposed in all of the La–La pairs at 10.08 Å and in all at 10.77 Å. The spins form (001) layers 9.8 to 21.7 Å apart, two up and two down.", "This is the lowest state found from seven collinear starts. The list's distances and energies, per magnetic atom, are from rougher runs with fewer k-points, on the structure relaxed from parallel spins. With the two compared states relaxed and with the full k-points, this state lies 62 meV per magnetic atom below parallel spins. The list leaves out further states, from +63 up. The atoms that count as magnetic here are half of the La.", "In its magnetic order, a distortion shifts atoms by up to 0.01 Å, which is averaged out in the structure that is given."]}}